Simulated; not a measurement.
{"formula": "ScFeCo2C", "space_group": "P4/mmm", "property": "magnetocrystalline anisotropy and orbital moments", "method": {"name": "r²SCAN with spin–orbit coupling, in the projected form, by second variation, summed by tetrahedra, without the spins' canting", "program": "dft", "known_error": "On 20 ferromagnetic metals in our tests, given their measured structures and orders, it had the measured easy direction for 16 and the anisotropy constant within a factor of two for 10, but another order can reverse its sign. r²SCAN has no unique form for spins that can tilt. On 60 random magnets with small cells, in the DFT code but with smearing, older PAW data and coarser k-meshes, the spin–orbit part in its multicollinear form, which we trust less, differed from the projected form's by a median of 21%, and had the other sign for 6."}, "notes": ["The anisotropy is for 0 K, and includes the dipolar energy. We haven't tested the orbital moments against measurements.", "The remaining notes are on the crystal's structure and ground state.", "r²SCAN puts the magnetic metals Cr, Fe and Co too low in energy beside many of their compounds, so one that has been made can seem unstable, most of all where that element is among its competing phases.", "r²SCAN can give a metal moments that are too large, or that the real one lacks, and can choose the wrong order."], "caution": "Some of these results are doubtful; see the notes after them.", "structure": {"cell": {"a": 3.835, "c": 3.831}, "sites": [["Sc", "1a", 0, 0, 0], ["Fe", "1c", 0.5, 0.5, 0], ["Co", "2e", 0, 0.5, 0.5], ["C", "1d", 0.5, 0.5, 0.5]], "relaxed_in": "r²SCAN", "starting_structure": "a calculated one from the Alexandria database"}, "values": {"anisotropy_constant_MJ_per_m3": -0.28, "anisotropy_energy_meV_per_magnetic_atom": -0.033, "easy_plane_at_right_angles_to": "c", "direction_is_clear_of_the_k_point_error": true, "orbital_moments_μB": {"spins along c": {"Sc": -0.001, "Fe": 0.051, "Co": 0.022, "C": 0.004}, "spins along a": {"Sc": -0.003, "Fe": 0.027, "Co": 0.041, "C": -0.001}}}, "ground_state": {"method": "r²SCAN", "program": "dft", "energy_above_hull_meV_per_atom": 224, "magnetic_order": "antiferromagnetic"}, "notes_on_the_results": {"notes": ["In the calculated order, spins are opposed in half of the Co–Fe pairs at 2.71 Å and in none of the Co–Co pairs at 2.71 Å. The real crystal's pattern can be another.", "Spin–orbit coupling is added to the collinear state by second variation. In r²SCAN the spin moments within atomic spheres are Sc ±0.14, Fe ±1.68, Co ±1.05 μB. The magnetic atoms are taken to be those of Fe and Co.", "The spins lie in the plane at right angles to c. Along c they cost 0.0333 meV per magnetic atom more, so K = −0.284 MJ/m³, to within about 0.012 from the k-points and how they are summed.", "In meV per magnetic atom, the energy along a less that along c is made of −0.0153 from spin–orbit coupling in second variation with smearing, −0.0027 from removing the smearing and −0.0153 from the dipolar fields between the atoms (without a sample's shape). Half the change in each element's spin–orbit energy is Sc −0.0008, Fe +0.0417, Co −0.0558, C +0.0003. That splits what two elements cause together equally between them, and would add up to the first part if second order were exact.", "Orbital moments are means over a site's atoms, projected on orthogonalised (Löwdin) atomic orbitals, in second variation, and positive where parallel to the atom's spin.", "The elements' parts nearly cancel, so second variation may be far off a self-consistent result.", "The dipolar part is summed over the spin density of the run without spin–orbit coupling. It leaves out each atom's field on itself, taking an atom to be all the points that lie nearest to it. With touching spheres as the atoms, it would be −0.0157 meV per magnetic atom, in place of −0.0153.", "In its projected form, r²SCAN sees the spin density only along the direction that is being tested, so a tilt of the spins away from that direction has no exchange field. Symmetry lets the spins cant when they lie along some of these directions. The projected form leaves out the energy of that canting, which can exceed the whole anisotropy, and reverse its sign.", "The finest k-mesh has 3,456 points. The directions' energies are summed on it by tetrahedra, which have no smearing but converge more slowly with the k-mesh. The density, the spin and orbital moments and the elements' shares have a Gaussian smearing of 0.1 eV. The PAW data and the cutoff, of 561 eV, are the defaults of the DFT code.", "The remaining notes are on the crystal's structure and ground state.", "In its magnetic order, a distortion shifts atoms by up to 0.03 Å, which is averaged out in the structure that is given."]}, "run_times": {"this_property": ["r²SCAN single point (10 atoms, 432 k-points, spin-polarised): 17 s on 4 vCPUs (Intel Xeon).", "NumPy and SciPy, dipolar sum over the spin density: 3 s on 4 vCPUs (Intel Xeon).", "r²SCAN single point with force-theorem magnetic anisotropy, continued from the converged state (10 atoms, 432 k-points, 3,456-point k-mesh for the non-self-consistent bands, spin-polarised): 4.2 min on 4 vCPUs (Intel Xeon).", "Together these used 18 vCPU-minutes."]}}